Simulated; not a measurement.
{"material": "amorphous Hf₆₄La₃₆ oxynitride with 28% N", "nominal_atomic_percent": {"Hf": 24.65, "La": 13.86, "N": 17.22, "O": 44.27}, "how_its_cells_were_made": "The learned potential PET-MAD-S 1.6 cooled 6 melts of about 102 atoms (starting temperature 4400 to 4500 K) at 97 to 300 K/ps, with its pressure corrected to DFT's, to 45% of their starting temperature, and then to 300 K in a few ps. VASP, in r²SCAN+rVV10 without spin, then relaxed each glass's atoms and volume at 0 K. Springs kept the hot anions from pairing. So fast a quench leaves more disorder than a real glass has, and the composition may really crystallise or unmix.", "cell": "Number 2 of 6. One cell's values scatter about the glass's.", "atoms_in_the_cell": {"Hf": 24, "La": 15, "N": 17, "O": 45}, "structure": {"method": "A learned potential's quench, last relaxed in r²SCAN+rVV10 by our DFT code.", "cubic_cell_side_angstrom": 11.474, "positions_angstrom": {"Hf": [[6.78, 0.19, 2.74], [0.4, 8.17, 7.67], [0.95, 10.28, 5.05], [5.09, 0.54, 8.95], [9.45, 11.27, 4.34], [7.58, 5.2, 5.44], [5.59, 5.74, 8.2], [6.6, 9.17, 9.88], [9.53, 7.94, 10.13], [3.2, 1.15, 2.87], [6.64, 6.27, 11.08], [6.01, 3.32, 2.09], [3.95, 3.47, 10.48], [4.93, 9.21, 1.95], [10.68, 2.22, 9.87], [9.37, 5.28, 8.7], [3.12, 9.63, 8.29], [7.27, 2.7, 8.33], [3.2, 10.81, 11.27], [2.03, 1.18, 8.91], [6.39, 2.22, 5.19], [8.84, 3.05, 3.44], [8.63, 3.96, 0.37], [0.09, 10.27, 10.68]], "La": [[3.52, 3.51, 6.13], [1.09, 8.42, 2.09], [9.43, 10.93, 7.84], [7.81, 8.23, 6.45], [7.96, 0.51, 11.29], [4.25, 5.9, 2.54], [10.85, 2.44, 6.31], [4.5, 10.93, 5.59], [10.81, 6.46, 5.02], [1.42, 4.92, 8.45], [3.4, 6.97, 10.73], [8.8, 6.96, 2.04], [3.2, 7.32, 5.69], [1.16, 4.19, 0.94], [11.25, 0.86, 1.75]], "N": [[8.28, 8.85, 8.71], [7.84, 1.22, 4.35], [1.84, 10.7, 9.72], [1.68, 9.49, 6.8], [5.12, 5.1, 10.21], [6.83, 4.93, 1.16], [10.21, 0.27, 10.71], [2.39, 4.82, 10.63], [6.87, 3.91, 3.93], [5.8, 7.42, 9.29], [4.6, 10.11, 9.87], [10.68, 3.83, 8.51], [7.57, 2.19, 1.58], [5.03, 1.69, 3.77], [8.83, 5.82, 10.79], [3.49, 0.21, 7.69], [2.47, 0.02, 4.35]], "O": [[1.12, 2.29, 10.47], [6.49, 3.76, 6.64], [5.51, 7.47, 0.98], [3.98, 11.26, 1.72], [5.83, 2.32, 9.67], [1.36, 8.38, 4.33], [10.35, 1.73, 3.75], [2.26, 6.32, 1.54], [6.22, 6.44, 6.31], [9.39, 4.08, 5.08], [7.38, 4.71, 8.71], [3.67, 1.18, 10.45], [10.84, 6.96, 2.76], [1.64, 2.2, 2.19], [10.78, 6.72, 8.98], [10.5, 2.98, 0.39], [1.37, 3.53, 6.36], [8.36, 10.32, 5.72], [11.1, 10.38, 3.4], [10.72, 8.62, 0.17], [5.84, 10.17, 3.62], [10.87, 11.47, 5.85], [3.74, 5.5, 7.42], [7.03, 11.25, 9.24], [9.43, 4.52, 2.18], [4.17, 8.02, 3.4], [8.96, 5.99, 6.84], [5.94, 1.28, 7.04], [2.16, 7.82, 8.94], [1.22, 10.71, 0.88], [10.85, 9.33, 9.05], [0.11, 1.15, 8.27], [3.27, 8.95, 0.77], [4.52, 9.02, 6.84], [8.52, 2.68, 10.16], [8.27, 6.77, 4.31], [3.51, 5.21, 4.55], [7.77, 8.21, 11.29], [1.03, 6.52, 6.63], [3.13, 2.99, 8.56], [4.17, 3.31, 1.14], [8.67, 11.06, 2.41], [8.83, 1.74, 7.57], [6.38, 10.52, 0.99], [10.41, 8.37, 6.29]]}}, "density": {"method": "The volume that VASP's r²SCAN+rVV10 gave after the learned potential's quench.", "known_error": "It was 4% from the measured density (root mean square) in 45 oxide glasses and dense films.", "g_per_cm3": 8.05}, "thermal_conductivity": {"method": "Calculated by the harmonic theory of Allen and Feldman, in r²SCAN+rVV10 without spin, by our plane-wave PAW DFT code. That relaxed the cell's atoms again at its volume, to 0.003 eV/Å, and found its force constants by perturbation theory, at 500 eV and Γ. They were interpolated to 4×4×4 wavevectors, with the long-ranged forces of the Born charges. A mode's diffusivity sums its couplings to the others by the heat flux, and we gave that sum's delta function a Gaussian's standard deviation of 0.94 meV, which is four spacings of the lower half of the modes. The modes have Bose–Einstein statistics, and the structure is frozen at every temperature. Anharmonicity, the long free paths of sound waves, any electrons' heat and a film's interfaces are left out.", "known_error": "It usually reads low, and it failed its check on films. For about 55 bulk oxide glasses at room temperature, it gave a median 0.8 of the measured value, and 0.65 to 1.1 for eight in ten. About a quarter of those were measured as diffusivities, which we multiplied by our own heat capacities. For 19 oxide and nitride films the median was 0.8 too, but that range was 0.5 to 1.6, and it predicted the changes between one laboratory's films no better than assuming none. In–Zn and In–Ga–Zn oxides read 0.45 to 0.75, and no oxide of Hf or Zr could be checked. Other temperatures are nearly unchecked, and the cold values can be much lower still, as Si₃N₄'s was at 100 K.", "cautions": ["Some of these results are doubtful; see the notes after them."], "at_300_k_w_per_m_k": 0.733, "along_x_y_and_z_at_300_k_w_per_m_k": [0.731, 0.75, 0.719], "by_temperature_w_per_m_k": {"100 K": 0.396, "150 K": 0.524, "200 K": 0.619, "250 K": 0.686, "300 K": 0.733, "400 K": 0.791, "500 K": 0.823, "600 K": 0.842}, "notes_on_the_results": {"cautions": ["In this cell, some interpolated modes away from Γ are imaginary, and are left out."]}}, "dielectric_response": {"method": "Perturbation theory in r²SCAN+rVV10 by our DFT code, on a shifted 2×2×2 mesh, with the ions' part from the harmonic modes at Γ. One soft mode can dominate that part in a cell.", "known_error": "These weren't themselves checked against measurements. In 356 oxide cells both constants were a median 2% above those of a method in VASP, whose static constant erred by about 25% against measured oxides. That one was 1.6 to 1.8 times too high for five of nine films with much La or Zr, and only 0.4 to 0.6 of the four highest measured constants, those of Nb₂O₅, SrTa₂O₆, LaLuO₃ and a bismuth borate.", "electronic_dielectric_constant": 4.95, "static_dielectric_constant": 22.9, "mean_born_charges_e": {"Hf": 4.57, "La": 4.19, "N": -3.16, "O": -2.64}}, "notes_on_the_results": {"remarks": ["1 of the 6 melts showed Bragg peaks at first, and ended amorphous only when cooled again, faster."]}, "run_times": ["r²SCAN+rVV10 relaxation, perturbation theory with a field and Allen–Feldman sums in our DFT code (101 atoms): 1,211 s on 16 vCPUs (AMD EPYC)."]}